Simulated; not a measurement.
{"formula": "YNiBi", "space_group": "F-43m", "property": "surface energy and band edges", "of": {"face": "(1 0 0)", "termination": "half a plane of Ni, with YBi at 1.61 Å beneath it as cut"}, "method": {"name": "r²SCAN on a slab, with HSE06 for the band edges that are marked so", "program": "dft", "known_error": "In our tests on ten faces, ionisation energies were on average 0.4 eV off in HSE06 and 0.8 in r²SCAN, and up to 1.1 and 1.7 too low (MgO), and seven faces' affinities 0.3 and 0.4 eV off on average, and up to 0.9 and 1.2; the surface energy is untested."}, "notes": ["The slab has no spin, so any moment that Ni would take up at the face is left out.", "The band edges given are the crystal's own.", "The surface stress is rough: in our test on one face of a metal, it went from 0.8 to 1.9 N/m with the mesh and the thickness.", "The cut leaves half of one plane on each side, and a face that ends in a whole plane can have very different values.", "The cut breaks 9.6 Ni–Bi (2.79 Å), 9.6 Y–Bi (3.22 Å) and 9.6 Y–Ni (2.79 Å) bonds per nm², for the two new faces together.", "The slab is bare and stoichiometric. A learned potential (PET-OMat) chose its cut and starting positions, from which r²SCAN relaxed it, with its middle held. A reconstruction may have been missed.", "The remaining notes are on the crystal's structure and ground state.", "Without spin–orbit coupling, the gap in r²SCAN of a compound of Pb, Bi or Po can be far wider than the real one, as it is in PbTe and Bi₂Te₃."], "caution": "Some of these results are doubtful; see the notes after them.", "values": {"surface_energy_J_per_m2": 1.19, "ionisation_energy_eV": 3.62, "electron_affinity_eV": 3.32, "ionisation_energy_hse06_eV": 3.61, "electron_affinity_hse06_eV": 3.3, "work_function_eV": 3.4, "gap_at_face_eV": 0.0, "tensile_surface_stress_averaged_over_directions_N_per_m": 0.0, "outer_atoms_move_out_from_slab_middle_A": {"Ni": -0.49}}, "structure": {"cell": {"a": 6.449}, "sites": [["Y", "4a", 0, 0, 0], ["Ni", "4c", 0.25, 0.25, 0.25], ["Bi", "4b", 0.5, 0.5, 0.5]], "relaxed_in": "r²SCAN", "starting_structure": "a calculated one from the Materials Project", "slab": {"atoms": 42, "thickness_A": 22.6, "surface_cell": {"a": 6.45, "b": 6.45, "gamma": 90.0}}}, "ground_state": {"method": "r²SCAN", "program": "dft", "energy_above_hull_meV_per_atom": 0, "magnetic_order": "none"}, "notes_on_the_results": {"notes": ["The face has states of its own at the Fermi level. Moments or a larger reconstruction could open a gap and lower the energy.", "HSE06 was run on a mesh that is coarse for a slab with no gap, so its band edges are less sure.", "The values leave out spin–orbit coupling, which takes the crystal's gap from 0.31 to 0.22 eV, and can move both band edges.", "Another cut of this face gives 1.21 J/m², as the mean of its two sides."]}, "run_times": {"this_property": ["The learned potential PET-OMat, first guess at the structure, which DFT may not use (3 atoms): 8 s on 4 vCPUs (AMD EPYC).", "The learned potential PET-OMat, screening and relaxations of candidate slabs, 3 runs (at most 128 atoms): from 25 s (1 face) to 1.7 min (8 faces) on 16 vCPUs (AMD EPYC), summing to 2.6 min.", "r²SCAN relaxation in a fixed cell, 11 runs (cell with vacuum): from 9 s (15 atoms, 25 k-points, 4 steps) to 74 s (30 atoms, 48 k-points, 4 steps) on 16 vCPUs (AMD EPYC), summing to 6.1 min.", "r²SCAN relaxation in a fixed cell (12 atoms, 25 k-points, cell with vacuum, 4 steps): 20 s on 4 vCPUs (AMD EPYC).", "r²SCAN single point, 9 runs (cell with vacuum): from 22 s (18 atoms, 144 k-points) to 84 s (30 atoms, 108 k-points) on 16 vCPUs (AMD EPYC), summing to 7.1 min.", "r²SCAN single point, 13 runs: from 10 s (3 atoms, 490 k-points) to 2.1 min (3 atoms, 3,132 k-points) on 4 vCPUs (AMD EPYC), summing to 9.8 min.", "r²SCAN single point with band energies, 3 runs (cell with vacuum): from 67 s (21 atoms, 144 k-points, bands at 28 k-points) to 2.1 min (30 atoms, 108 k-points, bands at 22 k-points) on 16 vCPUs (AMD EPYC), summing to 4.8 min.", "r²SCAN single point with band energies, 2 runs (3 atoms, bands at 1 k-point): 4 s (6×6×6 k-mesh) and 4 s (7×7×7 k-mesh) on 4 vCPUs (AMD EPYC).", "HSE06 single point (3 atoms, 6×6×6 k-mesh): 9 s on 16 vCPUs (AMD EPYC).", "HSE06 single point, 4 runs (cell with vacuum): from 2.0 min (12 atoms, 25 k-points) to 65 min (30 atoms, 16 k-points) on 16 vCPUs (AMD EPYC), summing to 89 min.", "Together these used 30 vCPU-hours.", "These runs were for 4 cuts of its faces together."]}}